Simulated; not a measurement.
{"series": "Core levels after adsorption of imidazole on hydroxylated amorphous oxides", "what_changes": "the oxide", "about": "These values are gathered from the members' own records, and the series may have further members that aren't given here. A pair of members is compared in the methods that have both. The methods disagree on it if two put it in opposite orders, each by more than any stated margin, and it's otherwise too close to tell if one is within that margin. Signs are counted likewise. A percentage is null where the mean size is within the margin. Agreement between methods doesn't show that they're right.", "quantities": [{"quantity": "N 1s binding energy from the clean face's vacuum level, in eV", "methods_and_checks": ["Plane-wave PAW DFT in VASP 6.6.1, as the difference of total energies with and without a core hole, corrected on a surface for the hole's periodic images. Each functional takes the same structure, which r²SCAN+rVV10 in our DFT code relaxed, mostly from a learned potential's proposal. Each element's binding energies are tied to one measured line, so the functionals' agreement on their size shows little, and it's their changes between members that test them. The runs have a frozen core, and on our test molecules r²SCAN's 2p shifts of Al, Si, P and S were on average 6 to 7% larger than all-electron PySCF's, by up to 0.6 eV, and some metals' were off by as large a share or more. A small shift whose initial- and final-state parts nearly cancel can be off by a larger one. A member with unlike atoms of an element gives the sort that its note names. Unless the quantity names an element, that atom can be of another element from one member to the next, as the one that binds comes first. Outside metals each face has its own zero, its vacuum level, so a change of binding energy between faces includes that of their potentials, and spectra wouldn't show it as it stands. Members can differ in their site and coverage, and their own records have the known errors."], "members": [{"member": "amorphous Al₂O₃ with 7.2 OH per nm²", "note": "1s of N in imidazole, bonded to 2 C, and to Al of the surface", "r²SCAN": 405.48, "HSE06": 405.55, "PBEsol": 405.52}, {"member": "amorphous SiO₂ with 4.1 OH per nm²", "note": "1s of N in imidazole (which has no bond to the surface), bonded to H and 2 C; its sort is unchecked against measurements", "r²SCAN": 406.49, "HSE06": 406.51, "PBEsol": 406.48}, {"member": "amorphous HfO₂ with 6.7 OH per nm²", "note": "1s of N in imidazole, bonded to 2 C, and to Hf of the surface; its sort is unchecked against measurements", "r²SCAN": 404.02, "HSE06": 404.1, "PBEsol": 404.04}]}, {"quantity": "shift from free imidazole's N bonded to 2 C, in eV", "methods_and_checks": ["Plane-wave PAW DFT in VASP 6.6.1, as the difference of total energies with and without a core hole, corrected on a surface for the hole's periodic images. Each functional takes the same structure, which r²SCAN+rVV10 in our DFT code relaxed, mostly from a learned potential's proposal. Each element's binding energies are tied to one measured line, so the functionals' agreement on their size shows little, and it's their changes between members that test them. The runs have a frozen core, and on our test molecules r²SCAN's 2p shifts of Al, Si, P and S were on average 6 to 7% larger than all-electron PySCF's, by up to 0.6 eV, and some metals' were off by as large a share or more. A small shift whose initial- and final-state parts nearly cancel can be off by a larger one. A member with unlike atoms of an element gives the sort that its note names. Unless the quantity names an element, that atom can be of another element from one member to the next, as the one that binds comes first. Outside metals each face has its own zero, its vacuum level, so a change of binding energy between faces includes that of their potentials, and spectra wouldn't show it as it stands. Members can differ in their site and coverage, and their own records have the known errors."], "members": [{"member": "amorphous Al₂O₃ with 7.2 OH per nm²", "note": "1s of N in imidazole, bonded to 2 C, and to Al of the surface; counted from free imidazole's N bonded to 2 C", "r²SCAN": 1.15, "HSE06": 1.16, "PBEsol": 1.07}, {"member": "amorphous SiO₂ with 4.1 OH per nm²", "note": "1s of N in imidazole (which has no bond to the surface), bonded to 2 C; counted from free imidazole's N bonded to 2 C; its sort is unchecked against measurements", "r²SCAN": 0.29, "HSE06": 0.27, "PBEsol": 0.24}, {"member": "amorphous HfO₂ with 6.7 OH per nm²", "note": "1s of N in imidazole, bonded to 2 C, and to Hf of the surface; counted from free imidazole's N bonded to 2 C; its sort is unchecked against measurements", "r²SCAN": -0.31, "HSE06": -0.29, "PBEsol": -0.4}], "agreement": {"margin": 0.1, "all methods": {"on_each_member's_sign": {"agree": 3, "disagree": 0}, "on_each_pair's_order": {"agree": 3, "disagree": 0}}, "HSE06 against r²SCAN": {"on_each_member's_sign": {"agree": 3, "disagree": 0}, "on_each_pair's_order": {"agree": 3, "disagree": 0}, "mean_difference": 0.00333, "mean_absolute_difference_as_percent_of_the_mean_size": 2.9, "mean_absolute_difference_in_changes_between_members_as_percent_of_their_mean_size": 2.7}, "PBEsol against r²SCAN": {"on_each_member's_sign": {"agree": 3, "disagree": 0}, "on_each_pair's_order": {"agree": 3, "disagree": 0}, "mean_difference": -0.0733, "mean_absolute_difference_as_percent_of_the_mean_size": 12.6, "mean_absolute_difference_in_changes_between_members_as_percent_of_their_mean_size": 2.7}}}, {"quantity": "C 1s binding energy from the clean face's vacuum level, in eV", "methods_and_checks": ["Plane-wave PAW DFT in VASP 6.6.1, as the difference of total energies with and without a core hole, corrected on a surface for the hole's periodic images. Each functional takes the same structure, which r²SCAN+rVV10 in our DFT code relaxed, mostly from a learned potential's proposal. Each element's binding energies are tied to one measured line, so the functionals' agreement on their size shows little, and it's their changes between members that test them. The runs have a frozen core, and on our test molecules r²SCAN's 2p shifts of Al, Si, P and S were on average 6 to 7% larger than all-electron PySCF's, by up to 0.6 eV, and some metals' were off by as large a share or more. A small shift whose initial- and final-state parts nearly cancel can be off by a larger one. A member with unlike atoms of an element gives the sort that its note names. Unless the quantity names an element, that atom can be of another element from one member to the next, as the one that binds comes first. Outside metals each face has its own zero, its vacuum level, so a change of binding energy between faces includes that of their potentials, and spectra wouldn't show it as it stands. Members can differ in their site and coverage, and their own records have the known errors."], "members": [{"member": "amorphous Al₂O₃ with 7.2 OH per nm²", "note": "1s of C in imidazole, bonded to H and 2 N", "r²SCAN": 292.49, "HSE06": 292.63, "PBEsol": 292.41}, {"member": "amorphous SiO₂ with 4.1 OH per nm²", "note": "1s of C in imidazole (which has no bond to the surface), bonded to H and 2 N; its sort is unchecked against measurements", "r²SCAN": 291.83, "HSE06": 291.91, "PBEsol": 291.79}, {"member": "amorphous HfO₂ with 6.7 OH per nm²", "note": "1s of C in imidazole, bonded to H, C and N; the mean of 1 at 290.15 and 1 at 290.54 in r²SCAN; its sort is unchecked against measurements", "r²SCAN": 290.34, "HSE06": 290.41, "PBEsol": 290.32}]}, {"quantity": "shift from free imidazole's C bonded to H and 2 N, in eV", "methods_and_checks": ["Plane-wave PAW DFT in VASP 6.6.1, as the difference of total energies with and without a core hole, corrected on a surface for the hole's periodic images. Each functional takes the same structure, which r²SCAN+rVV10 in our DFT code relaxed, mostly from a learned potential's proposal. Each element's binding energies are tied to one measured line, so the functionals' agreement on their size shows little, and it's their changes between members that test them. The runs have a frozen core, and on our test molecules r²SCAN's 2p shifts of Al, Si, P and S were on average 6 to 7% larger than all-electron PySCF's, by up to 0.6 eV, and some metals' were off by as large a share or more. A small shift whose initial- and final-state parts nearly cancel can be off by a larger one. A member with unlike atoms of an element gives the sort that its note names. Unless the quantity names an element, that atom can be of another element from one member to the next, as the one that binds comes first. Outside metals each face has its own zero, its vacuum level, so a change of binding energy between faces includes that of their potentials, and spectra wouldn't show it as it stands. Members can differ in their site and coverage, and their own records have the known errors."], "members": [{"member": "amorphous Al₂O₃ with 7.2 OH per nm²", "note": "1s of C in imidazole, bonded to H and 2 N; counted from free imidazole's C bonded to H and 2 N", "r²SCAN": 0.57, "HSE06": 0.63, "PBEsol": 0.46}, {"member": "amorphous SiO₂ with 4.1 OH per nm²", "note": "1s of C in imidazole (which has no bond to the surface), bonded to H and 2 N; counted from free imidazole's C bonded to H and 2 N; its sort is unchecked against measurements", "r²SCAN": -0.09, "HSE06": -0.09, "PBEsol": -0.16}, {"member": "amorphous HfO₂ with 6.7 OH per nm²", "note": "1s of C in imidazole, bonded to H and 2 N; counted from free imidazole's C bonded to H and 2 N; its sort is unchecked against measurements", "r²SCAN": -0.74, "HSE06": -0.69, "PBEsol": -0.85}], "agreement": {"margin": 0.1, "all methods": {"on_each_member's_sign": {"agree": 2, "disagree": 0, "too_close_to_tell": 1}, "on_each_pair's_order": {"agree": 3, "disagree": 0}}, "HSE06 against r²SCAN": {"on_each_member's_sign": {"agree": 2, "disagree": 0, "too_close_to_tell": 1}, "on_each_pair's_order": {"agree": 3, "disagree": 0}, "mean_difference": 0.0367, "mean_absolute_difference_as_percent_of_the_mean_size": 7.9, "mean_absolute_difference_in_changes_between_members_as_percent_of_their_mean_size": 4.6}, "PBEsol against r²SCAN": {"on_each_member's_sign": {"agree": 2, "disagree": 0, "too_close_to_tell": 1}, "on_each_pair's_order": {"agree": 3, "disagree": 0}, "mean_difference": -0.0967, "mean_absolute_difference_as_percent_of_the_mean_size": 20.7, "mean_absolute_difference_in_changes_between_members_as_percent_of_their_mean_size": 3.1}}}, {"quantity": "shift from free imidazole's N bonded to H and 2 C, in eV", "methods_and_checks": ["Plane-wave PAW DFT in VASP 6.6.1, as the difference of total energies with and without a core hole, corrected on a surface for the hole's periodic images. Each functional takes the same structure, which r²SCAN+rVV10 in our DFT code relaxed, mostly from a learned potential's proposal. Each element's binding energies are tied to one measured line, so the functionals' agreement on their size shows little, and it's their changes between members that test them. The runs have a frozen core, and on our test molecules r²SCAN's 2p shifts of Al, Si, P and S were on average 6 to 7% larger than all-electron PySCF's, by up to 0.6 eV, and some metals' were off by as large a share or more. A small shift whose initial- and final-state parts nearly cancel can be off by a larger one. A member with unlike atoms of an element gives the sort that its note names. Unless the quantity names an element, that atom can be of another element from one member to the next, as the one that binds comes first. Outside metals each face has its own zero, its vacuum level, so a change of binding energy between faces includes that of their potentials, and spectra wouldn't show it as it stands. Members can differ in their site and coverage, and their own records have the known errors."], "members": [{"member": "amorphous Al₂O₃ with 7.2 OH per nm²", "note": "1s of N in imidazole, bonded to H and 2 C; counted from free imidazole's N bonded to H and 2 C", "r²SCAN": 0.68, "HSE06": 0.71, "PBEsol": 0.58}, {"member": "amorphous SiO₂ with 4.1 OH per nm²", "note": "1s of N in imidazole (which has no bond to the surface), bonded to H and 2 C; counted from free imidazole's N bonded to H and 2 C; its sort is unchecked against measurements", "r²SCAN": -0.25, "HSE06": -0.25, "PBEsol": -0.32}, {"member": "amorphous HfO₂ with 6.7 OH per nm²", "note": "1s of N in imidazole, bonded to H and 2 C; counted from free imidazole's N bonded to H and 2 C; its sort is unchecked against measurements", "r²SCAN": -0.88, "HSE06": -0.83, "PBEsol": -1.0}], "agreement": {"margin": 0.1, "all methods": {"on_each_member's_sign": {"agree": 3, "disagree": 0}, "on_each_pair's_order": {"agree": 3, "disagree": 0}}, "HSE06 against r²SCAN": {"on_each_member's_sign": {"agree": 3, "disagree": 0}, "on_each_pair's_order": {"agree": 3, "disagree": 0}, "mean_difference": 0.0267, "mean_absolute_difference_as_percent_of_the_mean_size": 4.4, "mean_absolute_difference_in_changes_between_members_as_percent_of_their_mean_size": 3.2}, "PBEsol against r²SCAN": {"on_each_member's_sign": {"agree": 3, "disagree": 0}, "on_each_pair's_order": {"agree": 3, "disagree": 0}, "mean_difference": -0.0967, "mean_absolute_difference_as_percent_of_the_mean_size": 16.0, "mean_absolute_difference_in_changes_between_members_as_percent_of_their_mean_size": 3.2}}}, {"quantity": "shift from free imidazole's C bonded to H, C and N, in eV", "methods_and_checks": ["Plane-wave PAW DFT in VASP 6.6.1, as the difference of total energies with and without a core hole, corrected on a surface for the hole's periodic images. Each functional takes the same structure, which r²SCAN+rVV10 in our DFT code relaxed, mostly from a learned potential's proposal. Each element's binding energies are tied to one measured line, so the functionals' agreement on their size shows little, and it's their changes between members that test them. The runs have a frozen core, and on our test molecules r²SCAN's 2p shifts of Al, Si, P and S were on average 6 to 7% larger than all-electron PySCF's, by up to 0.6 eV, and some metals' were off by as large a share or more. A small shift whose initial- and final-state parts nearly cancel can be off by a larger one. A member with unlike atoms of an element gives the sort that its note names. Unless the quantity names an element, that atom can be of another element from one member to the next, as the one that binds comes first. Outside metals each face has its own zero, its vacuum level, so a change of binding energy between faces includes that of their potentials, and spectra wouldn't show it as it stands. Members can differ in their site and coverage, and their own records have the known errors."], "members": [{"member": "amorphous Al₂O₃ with 7.2 OH per nm²", "note": "1s of C in imidazole, bonded to H, C and N; the mean of 1 at 0.63 and 1 at 0.63 in r²SCAN; counted from free imidazole's C bonded to H, C and N (the one at 290.84 eV in r²SCAN, 1.37 and 1.37 Å from its heavy neighbours) and free imidazole's C bonded to H, C and N (the one at 291.27 eV in r²SCAN, 1.37 and 1.37 Å from its heavy neighbours)", "r²SCAN": 0.63, "HSE06": 0.65, "PBEsol": 0.53}, {"member": "amorphous SiO₂ with 4.1 OH per nm²", "note": "1s of C in imidazole (which has no bond to the surface), bonded to H, C and N; counted from free imidazole's C bonded to H, C and N (the one at 290.84 eV in r²SCAN, 1.37 and 1.37 Å from its heavy neighbours); its sort is unchecked against measurements. Of its like atoms that share a line, only the one with the hole gives the shift. They differ in the gas, so a step to another member can include a change of atom.", "r²SCAN": -0.06, "HSE06": -0.08, "PBEsol": -0.12}, {"member": "amorphous HfO₂ with 6.7 OH per nm²", "note": "1s of C in imidazole, bonded to H, C and N; the mean of 1 at -0.69 and 1 at -0.74 in r²SCAN; counted from free imidazole's C bonded to H, C and N (the one at 290.84 eV in r²SCAN, 1.37 and 1.37 Å from its heavy neighbours) and free imidazole's C bonded to H, C and N (the one at 291.27 eV in r²SCAN, 1.37 and 1.37 Å from its heavy neighbours); its sort is unchecked against measurements", "r²SCAN": -0.71, "HSE06": -0.69, "PBEsol": -0.82}], "agreement": {"margin": 0.1, "all methods": {"on_each_member's_sign": {"agree": 2, "disagree": 0, "too_close_to_tell": 1}, "on_each_pair's_order": {"agree": 3, "disagree": 0}}, "HSE06 against r²SCAN": {"on_each_member's_sign": {"agree": 2, "disagree": 0, "too_close_to_tell": 1}, "on_each_pair's_order": {"agree": 3, "disagree": 0}, "mean_difference": 0.00667, "mean_absolute_difference_as_percent_of_the_mean_size": 4.3, "mean_absolute_difference_in_changes_between_members_as_percent_of_their_mean_size": 3.0}, "PBEsol against r²SCAN": {"on_each_member's_sign": {"agree": 2, "disagree": 0, "too_close_to_tell": 1}, "on_each_pair's_order": {"agree": 3, "disagree": 0}, "mean_difference": -0.09, "mean_absolute_difference_as_percent_of_the_mean_size": 19.3, "mean_absolute_difference_in_changes_between_members_as_percent_of_their_mean_size": 3.7}}}, {"quantity": "shift from the substrate's own line, of a surface atom that the species has changed, in eV", "methods_and_checks": ["Plane-wave PAW DFT in VASP 6.6.1, as the difference of total energies with and without a core hole, corrected on a surface for the hole's periodic images. Each functional takes the same structure, which r²SCAN+rVV10 in our DFT code relaxed, mostly from a learned potential's proposal. Each element's binding energies are tied to one measured line, so the functionals' agreement on their size shows little, and it's their changes between members that test them. The runs have a frozen core, and on our test molecules r²SCAN's 2p shifts of Al, Si, P and S were on average 6 to 7% larger than all-electron PySCF's, by up to 0.6 eV, and some metals' were off by as large a share or more. A small shift whose initial- and final-state parts nearly cancel can be off by a larger one. A member with unlike atoms of an element gives the sort that its note names. Unless the quantity names an element, that atom can be of another element from one member to the next, as the one that binds comes first. Outside metals each face has its own zero, its vacuum level, so a change of binding energy between faces includes that of their potentials, and spectra wouldn't show it as it stands. Members can differ in their site and coverage, and their own records have the known errors."], "members": [{"member": "amorphous Al₂O₃ with 7.2 OH per nm²", "note": "2p3/2 of surface Al bonded to 5 O, and to N of the species", "r²SCAN": 0.46, "HSE06": 0.47, "PBEsol": 0.44}, {"member": "amorphous HfO₂ with 6.7 OH per nm²", "note": "4f7/2 of surface Hf bonded to 6 O, and to N of the species; its sort is unchecked against measurements", "r²SCAN": 0.25, "HSE06": 0.26, "PBEsol": 0.23}], "agreement": {"margin": 0.1, "all methods": {"on_each_member's_sign": {"agree": 2, "disagree": 0}, "on_each_pair's_order": {"agree": 1, "disagree": 0}}, "HSE06 against r²SCAN": {"on_each_member's_sign": {"agree": 2, "disagree": 0}, "on_each_pair's_order": {"agree": 1, "disagree": 0}, "mean_difference": 0.01, "mean_absolute_difference_as_percent_of_the_mean_size": 2.8, "mean_absolute_difference_in_changes_between_members_as_percent_of_their_mean_size": 0.0}, "PBEsol against r²SCAN": {"on_each_member's_sign": {"agree": 2, "disagree": 0}, "on_each_pair's_order": {"agree": 1, "disagree": 0}, "mean_difference": -0.02, "mean_absolute_difference_as_percent_of_the_mean_size": 5.6, "mean_absolute_difference_in_changes_between_members_as_percent_of_their_mean_size": 0.0}}}]}